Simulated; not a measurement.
{"formula": "DyPt3B", "space_group": "P4mm", "property": "relaxed structure and formation energy", "method": {"name": "r²SCAN", "program": "our DFT code", "known_error": "On compounds of trivalent lanthanides with 4f in the core in our tests, it missed measured volumes by 1.5% and five formation enthalpies by 0.1 eV per atom on average. Its competing phases and elements may have used one too. Put on one zero, their energies agreed within 0.13 meV per atom in nine of ten, but about one magnetic run in fifty ended in another state."}, "notes": ["A learned potential took the relaxation's first steps, and DFT finished it. No distortion of lower symmetry was looked for, except any that an order of spins or orbitals brings, so the crystal may be unstable against one.", "The values with spin–orbit coupling rest on a further run, with no atom moved. All the others leave it out. In our tests on six compounds, our DFT code and VASP differed by 0.01 eV per atom on average in the coupling's effect on the formation energy. The coupling's change in the states at the Fermi level is from a coarse mesh of k-points, which in our tests left it up to 0.06 per eV per atom off.", "The hull is built from a list of measured and predicted phases of these elements, in the same method. Most of those were relaxed by a learned potential and then loosely by DFT, which in a few left the potential's cell as it was.", "The states at the Fermi level are averaged over about 0.1 eV.", "A label such as Pt1 counts that element's sites, in the structure's order.", "The formation energy is relative to hcp Dy (taken without spin, though weak 5d moments would lower it by about 20 meV per atom), fcc Pt and α-rhombohedral B.", "Our list of phases has no other structure of this formula, so none was compared.", "Dy is calculated as trivalent, with its 4f electrons held in the core, so their moment and levels are left out. Its PAW file is pslibrary's, regenerated with an added f projector that was set by agreement with VASP.", "Holding 4f in the core leaves false steps in formation energy from one lanthanide to the next. The energy above the hull mostly cancels these steps. A frozen 4f shell overstates the lanthanides' contraction. In our r²SCAN tests against measured cells, insulators' volumes were typically 2% too large with Pr or Nd and 1 to 2% too small with Dy to Tm, against 0.5% too large with Y, La or Lu.", "Its values with spin–orbit coupling are our DFT code's without it, plus the changes that VASP finds in r²SCAN, since our DFT code can't add it with our PAW files that hold 4f electrons in the core."], "structure": {"cell": {"a": 3.952, "c": 5.041}, "sites": [["Dy", "1a", 0, 0, 0], ["Pt", "1b", 0.5, 0.5, 0.1229], ["Pt", "2c", 0.5, 0, 0.5233], ["B", "1b", 0.5, 0.5, 0.716]], "relaxed_in": "r²SCAN", "before_relaxation": {"source": "a calculated one from the Open Quantum Materials Database", "space_group": "P4mm", "cell": {"a": 3.981, "c": 5.062}, "sites": [["Dy", "1a", 0, 0, 0], ["Pt", "1b", 0.5, 0.5, 0.1196], ["Pt", "2c", 0.5, 0, 0.5232], ["B", "1b", 0.5, 0.5, 0.7118]]}}, "values": {"formation_energy_eV_per_atom": -1.031, "energy_above_hull_meV_per_atom": 0, "band_gap_eV": 0.0, "states_at_fermi_level_per_eV_per_atom": 0.16, "unenhanced_sommerfeld_coefficient_mJ_per_K2_per_mol_of_atoms": 0.37, "density_g_per_cm3": 16.0, "volume_Å3_per_atom": 15.75, "magnetic_order_without_4f_moments": "none", "formation_energy_with_spin_orbit_eV_per_atom": -0.991, "band_gap_with_spin_orbit_eV": 0.0, "states_at_fermi_level_with_spin_orbit_per_eV_per_atom": 0.15, "dimensions_of_bonding": 3, "is_polar": true, "nearest_neighbours_Å": {"Pt–B": 2.05, "Dy–Pt": 2.86}, "neighbours": {"Dy": "12 Pt (4 at 2.86, 4 at 3.11 and 4 at 3.30 Å) and 4 B at 3.14 Å", "Pt1": "1 B at 2.05 Å, 4 Pt at 2.83 Å and 4 Dy at 2.86 Å", "Pt2": "2 B at 2.20 Å (128° apart), 6 Pt (4 at 2.79 and 2 at 2.83 Å) and 4 Dy (2 at 3.11 and 2 at 3.30 Å)", "B": "5 Pt (1 at 2.05 and 4 at 2.20 Å) and 4 Dy at 3.14 Å"}, "shortest_distances_of_other_pairs_Å": {"Dy–Dy": 3.95}, "lowest_mixture_of_other_formulas": [{"formula": "Dy2Pt6B", "space_group": "R-3m", "share_of_atoms": 0.8, "formation_energy_eV_per_atom": -1.09, "structure_is_from": "Alexandria"}, {"formula": "DyPtB4", "space_group": "I4/mmm", "share_of_atoms": 0.133, "formation_energy_eV_per_atom": -0.685, "structure_is_by_analogy": true}, {"formula": "Pt2B", "space_group": "Pnnm", "share_of_atoms": 0.067, "formation_energy_eV_per_atom": -0.285, "structure_is_by_analogy": true}], "energy_above_that_mixture_meV_per_atom": -48}, "notes_on_the_results": {"notes": ["The relaxed crystal is itself among the listed phases, one built by analogy with a form of CePt₃B.", "No lower state came from starting with parallel spins."]}, "run_times": {"relaxation_and_ground_state": ["The learned potential PET-OMat, first guess at the structure, which DFT may not use (5 atoms): 12 s on 4 vCPUs (Intel Xeon).", "Our DFT code, r²SCAN single point, 5 runs (5 atoms): from 9 s (392 k-points, light settings) to 16 s (1,134 k-points) on 4 vCPUs (AMD EPYC), summing to 59 s.", "Our DFT code, r²SCAN relaxation, 2 runs (5 atoms): 17 s (490 k-points, 5 steps) and 21 s (1,134 k-points, 4 steps) on 4 vCPUs (AMD EPYC).", "Our DFT code, r²SCAN single point with band energies (5 atoms, 588 k-points, bands at 258 k-points): 14 s on 4 vCPUs (AMD EPYC)."]}}